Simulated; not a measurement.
{"formula": "VPtGe", "space_group": "P2_1/m", "property": "altermagnetism and spin splitting", "method": {"name": "r²SCAN", "program": "dft", "known_error": "Its classing of a given order agreed with a second analysis for all 137 antiferromagnets in our tests, so it is as sure as the calculated order and structure."}, "notes": ["The values leave out spin–orbit coupling."], "caution": "The crystal's structure or ground state is in some doubt; see the notes after the results.", "values": {"is_altermagnet": false, "largest_spin_moment_within_a_sphere_μB": 1.46}, "structure": {"cell": {"a": 3.985, "b": 3.52, "c": 6.422, "beta": 100.19}, "sites": [["V", "2e", 0.245, 0.25, 0.4966], ["Pt", "2e", 0.8163, 0.25, 0.8329], ["Ge", "2e", 0.6682, 0.25, 0.1948]], "relaxed_in": "r²SCAN", "starting_structure": "a calculated one from the Alexandria database"}, "ground_state": {"method": "r²SCAN", "program": "dft", "energy_above_hull_meV_per_atom": 67, "magnetic_order": "antiferromagnetic"}, "notes_on_the_results": {"notes": ["In the calculated order, spins are opposed in all of the V–V pairs at 2.63 Å and in all at 2.68 Å. The real crystal's pattern can be another.", "It isn't an altermagnet, since an inversion takes one spin's atoms to the other's, which makes the two spins' bands the same at every k-point. None of the orders that were searched is one.", "The remaining notes are on the crystal's structure and ground state.", "The crystal lies 67 meV per atom above another structure of this formula, one built by analogy with a form of NbPtGe, in space group Pnma.", "Only some starts reach its moments, and DFT often gives such a metal moments that the real one lacks, so this one's may not be real."]}}